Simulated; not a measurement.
{"material": "amorphous SiO₂/largely crystalline HfO₂ with an oxide layer of La, at 10.9×10¹⁴ cations/cm²", "family": "thinner and thicker dipole layers between amorphous silica and largely crystalline hafnia", "design": {"dopant": "La", "codopant": null, "share": 50, "cations": 12}, "added_cations_1e14_per_cm2": {"La": 10.88}, "method": "Learned potentials made this structure. NEP89 quenched the two films, and PET-MAD relaxed them, and then, with every mass set to 25 u, melted the middle of the stack at 5000 K, held it at 3200 K for 4.5 ps, cooled it to 1400 K in 9 ps and then to 100 K, and relaxed it. r²SCAN at 500 eV (PAW, Γ point, dipole correction) then relaxed it for up to 12 steps, towards 0.12 eV/Å. Atoms tagged 0 stayed where the potentials put them, and those tagged 2 moved as one body. The undoped stacks' and crystalline oxides' values were calculated beforehand in the DFT code, with the same PAW files. A threshold shift is the vacuum step of a blank, which is the same stack with a layer of HfO₂, less this stack's. The blank's layer has as many cations as this one. What HSE06 adds to the blank is taken from a blank with eight. No cell was tested for whether bonds still join the silica to the hafnia.", "check_against_measurements": "At this dose the method failed its check. With La, Al and Y, mean shifts from the blank were 0.37 V off, where predicting no shift gives 0.29, though the three came out in the measured order. From the stack with no layer, which wasn't the check's zero, they were 0.20 V off. The measured values were interpolated or scaled from other doses, and the other elements and quantities are unchecked at this one. Measured with La alone, in other stacks: −55 mV for each 10¹⁴/cm² (Suarez-Segovia et al., IEEE Electron Device Letters), and −0.35 V from a cap of unknown dose (Sato et al., VLSI Symposium 2008).", "limits": "There is no silicon channel, gate metal or fixed charge, and the layer was put at the interface by hand. The potentials have no explicit long-range electrostatics. PET-MAD's energies favour large dipoles more than r²SCAN's do, so it probably exaggerates differences between layers. The slab's free faces can set its gap. The melt's height is fixed by an assumed volume for each oxide, which the added thickness mostly repeats.", "note": "This is one small glass. Its step scatters from glass to glass by 0.6 to 1.2 V, depending on the layer, so only the mean of many is a prediction. A state's shares are as the DFT code divides it among the atoms, and another division would give other shares.", "zero_of_the_shifts": "The blank only adds HfO₂ to HfO₂, which should shift nothing, yet its vacuum step lies 0.41 ± 0.05 V from that of the stack with no layer, for an unknown cause. So the zero of these shifts is unsure by about that much, and those from the blank were mostly more negative than the measured ones.", "threshold_shift_of_all_cells_V": {"mean": -0.911, "standard_error": 0.063, "cells": 128, "mean_from_the_stack_with_no_layer": -0.501}, "r2SCAN": {"vacuum_step_hafnia_less_silica_eV": 0.074, "slab_gap_eV": 3.775, "highest_filled_state_shares": {"O": 0.95, "Si": 0.0, "Hf": 0.04, "La": 0.0}, "lowest_empty_state_shares": {"O": 0.64, "Si": 0.24, "Hf": 0.0, "La": 0.12}, "threshold_shift_V": -2.203, "largest_force_left_eV_per_angstrom": 0.08, "dopants": {"La": {"effective_coordination_number": 5.46, "oxygen_bond_angstrom": 2.426, "share_of_its_oxygens_on_Si": 0.41, "share_of_its_oxygens_on_Hf": 0.49}}, "Si_O_Si_bridges": 41, "oxygens_on_one_Si": 13, "O_O_bonds": 0}, "structure_from_the_learned_potentials": {"cell_angstrom": [10.5, 10.5, 31.0], "elements": "O Si O O O O O O O O O O O Si Si Si O O Si Si O O O O Si Si O Si Si O Si O Si O O O O Si O Si Si O O O Si O O O O O Si O O O O O O O Si O Si O Si O O Si Si Si Si O O O O Hf O O O Hf O O O Hf O O Hf O O Hf Hf O O Hf O O O O Hf O O O O Hf Hf O Hf O Hf Hf O Hf O O O Hf O O Hf O O Hf O O O Hf Hf O Hf O O O O Hf Hf O O Hf O O O O O Hf O O La La O La O La La O O O La La La O La O O O O O O O La La O O La O O O", "tags": "100110001110111100110010000011100110110001111101011010011110000111001100121121222111221122211111122121222221211212221121221121112212211221112221111111111111111111111111111111", "positions_angstrom": [[9.442, 9.713, 14.534], [8.002, 7.991, 6.11], [7.133, 3.147, 7.48], [7.83, 6.692, 9.613], [4.081, 2.74, 13.434], [8.863, 3.274, 5.573], [6.727, 7.056, 5.723], [1.797, 2.548, 8.559], [1.324, 0.108, 13.636], [5.629, 5.72, 14.453], [0.925, 8.748, 11.075], [3.029, 1.208, 6.645], [6.742, 9.868, 12.927], [6.199, 8.917, 11.812], [10.219, 4.207, 11.078], [2.391, 8.213, 11.382], [7.755, 9.486, 5.448], [6.931, 1.698, 5.224], [5.395, 6.292, 15.947], [4.65, 9.522, 16.087], [6.109, 5.636, 7.856], [7.339, 0.576, 7.584], [0.174, 2.683, 10.647], [2.779, 5.827, 8.461], [5.842, 5.8, 6.268], [6.678, 1.872, 8.351], [9.803, 2.257, 8.028], [6.895, 0.259, 6.025], [4.68, 8.945, 9.516], [8.634, 4.266, 10.66], [2.225, 9.372, 14.206], [10.271, 7.116, 8.241], [10.006, 3.238, 6.71], [10.347, 4.478, 12.656], [6.718, 3.402, 12.31], [5.298, 10.439, 6.027], [3.101, 4.241, 10.716], [7.126, 3.69, 10.776], [10.113, 4.796, 7.156], [2.876, 5.554, 6.861], [8.895, 7.682, 8.899], [6.962, 2.309, 9.89], [6.852, 5.964, 16.644], [5.82, 7.441, 12.071], [10.128, 0.301, 13.59], [0.644, 5.171, 10.122], [8.03, 8.326, 7.694], [2.592, 6.672, 11.003], [1.516, 6.285, 6.276], [5.182, 7.418, 9.329], [10.289, 9.813, 10.653], [4.183, 9.732, 8.193], [6.103, 4.939, 10.334], [0.881, 2.665, 6.061], [4.234, 6.1, 6.138], [9.158, 8.869, 9.979], [3.893, 9.724, 17.48], [3.459, 9.084, 10.565], [2.276, 5.38, 9.984], [3.01, 3.944, 6.668], [10.464, 6.344, 6.817], [6.355, 4.455, 5.453], [4.367, 0.51, 7.231], [0.583, 6.616, 17.019], [0.369, 0.378, 9.568], [6.3, 6.219, 9.322], [2.219, 2.569, 6.98], [7.271, 3.165, 5.868], [0.407, 1.967, 9.213], [5.916, 9.637, 10.382], [9.401, 7.14, 5.811], [5.075, 1.674, 8.133], [7.488, 9.908, 22.029], [9.247, 10.036, 25.348], [4.01, 1.944, 22.081], [6.056, 7.072, 19.993], [5.747, 8.573, 23.955], [9.268, 5.763, 21.662], [2.247, 0.796, 23.768], [2.248, 3.321, 23.957], [7.497, 0.83, 25.724], [7.525, 8.489, 20.57], [2.403, 5.086, 13.952], [1.172, 9.147, 18.66], [7.496, 7.454, 24.245], [3.995, 6.08, 25.716], [5.711, 4.389, 19.873], [4.032, 3.185, 20.335], [2.247, 10.038, 25.35], [3.998, 8.888, 25.776], [9.245, 0.79, 23.766], [5.759, 0.527, 21.552], [8.852, 8.211, 17.059], [2.07, 7.134, 20.1], [9.647, 4.525, 15.777], [7.538, 7.176, 22.134], [7.533, 3.195, 20.315], [3.997, 0.83, 25.72], [2.247, 8.571, 23.958], [7.031, 2.843, 15.354], [5.748, 6.047, 23.763], [2.292, 5.824, 21.618], [3.997, 2.205, 24.249], [9.247, 3.316, 23.96], [5.747, 4.789, 25.345], [7.494, 3.64, 25.775], [3.995, 7.456, 24.247], [0.454, 3.203, 20.357], [7.496, 8.888, 25.772], [0.216, 8.83, 16.943], [4.018, 4.644, 21.777], [0.498, 3.637, 25.775], [7.483, 4.655, 21.768], [5.748, 10.039, 25.348], [9.248, 8.567, 23.957], [0.494, 6.078, 25.725], [9.239, 0.559, 21.638], [4.045, 7.138, 22.026], [9.25, 6.04, 23.764], [2.28, 0.643, 21.741], [2.241, 6.044, 23.766], [3.998, 3.639, 25.775], [7.502, 1.917, 22.045], [0.379, 8.358, 20.367], [0.496, 7.451, 24.25], [3.84, 9.998, 21.295], [5.732, 5.815, 21.568], [0.417, 7.196, 22.113], [0.498, 8.887, 25.776], [7.496, 6.081, 25.716], [0.521, 3.099, 18.295], [2.246, 4.788, 25.348], [7.496, 2.203, 24.25], [0.527, 4.671, 21.839], [2.257, 4.407, 19.977], [0.497, 2.202, 24.249], [5.747, 3.322, 23.954], [9.181, 9.611, 20.146], [9.299, 4.491, 20.012], [0.482, 1.933, 22.104], [5.75, 0.796, 23.768], [9.247, 4.788, 25.349], [0.495, 0.828, 25.72], [9.217, 7.094, 20.031], [4.112, 8.38, 19.643], [5.892, 1.539, 13.842], [6.043, 9.703, 19.977], [9.482, 2.318, 16.576], [4.273, 5.535, 16.817], [7.974, 4.652, 14.093], [5.801, 3.58, 17.311], [3.774, 2.962, 18.247], [0.255, 0.338, 16.785], [9.25, 1.918, 20.165], [8.936, 5.82, 17.836], [4.314, 5.014, 12.563], [2.118, 4.68, 17.495], [9.9, 1.814, 14.066], [0.54, 6.25, 14.499], [5.138, 7.935, 15.892], [1.865, 2.77, 16.019], [3.59, 9.965, 14.853], [2.193, 1.769, 20.091], [5.95, 10.403, 15.747], [1.422, 8.482, 15.27], [2.622, 8.349, 12.987], [7.627, 8.467, 15.03], [1.764, 2.85, 13.789], [5.775, 1.922, 20.096], [0.694, 9.906, 21.615], [2.228, 1.132, 17.742], [9.758, 0.038, 11.996], [7.818, 3.364, 18.2], [8.798, 6.766, 14.11]]}, "structure_after_r2SCAN": {"cell_angstrom": [10.5, 10.5, 31.0], "elements": "O Si O O O O O O O O O O O Si Si Si O O Si Si O O O O Si Si O Si Si O Si O Si O O O O Si O Si Si O O O Si O O O O O Si O O O O O O O Si O Si O Si O O Si Si Si Si O O O O Hf O O O Hf O O O Hf O O Hf O O Hf Hf O O Hf O O O O Hf O O O O Hf Hf O Hf O Hf Hf O Hf O O O Hf O O Hf O O Hf O O O Hf Hf O Hf O O O O Hf Hf O O Hf O O O O O Hf O O La La O La O La La O O O La La La O La O O O O O O O La La O O La O O O", "tags": "100110001110111100110010000011100110110001111101011010011110000111001100121121222111221122211111122121222221211212221121221121112212211221112221111111111111111111111111111111", "positions_angstrom": [[10.038, 9.449, 14.469], [8.002, 7.991, 6.11], [7.133, 3.147, 7.48], [7.854, 6.673, 9.584], [4.202, 2.772, 13.274], [8.863, 3.274, 5.573], [6.727, 7.056, 5.723], [1.797, 2.548, 8.559], [1.68, 0.142, 13.473], [5.768, 5.783, 14.243], [1.068, 8.652, 10.834], [3.029, 1.208, 6.645], [7.092, 9.97, 12.711], [6.55, 8.987, 11.625], [10.257, 4.211, 10.984], [2.519, 8.177, 11.283], [7.755, 9.486, 5.448], [6.931, 1.698, 5.224], [5.664, 6.387, 15.734], [5.005, 9.619, 15.813], [6.109, 5.636, 7.856], [7.339, 0.576, 7.584], [0.18, 2.663, 10.615], [2.779, 5.827, 8.461], [5.842, 5.8, 6.268], [6.678, 1.872, 8.351], [9.803, 2.257, 8.028], [6.895, 0.259, 6.025], [4.783, 8.977, 9.495], [8.686, 4.291, 10.535], [2.602, 9.423, 14.061], [10.271, 7.116, 8.241], [10.006, 3.238, 6.71], [10.429, 4.489, 12.545], [6.831, 3.452, 12.244], [5.298, 10.439, 6.027], [3.061, 4.16, 10.706], [7.188, 3.713, 10.708], [10.113, 4.796, 7.156], [2.876, 5.554, 6.861], [8.895, 7.682, 8.899], [7.002, 2.304, 9.874], [7.18, 6.074, 16.286], [6.216, 7.502, 11.872], [10.482, 0.18, 13.534], [0.678, 5.182, 10.045], [8.03, 8.326, 7.694], [2.729, 6.632, 10.937], [1.516, 6.285, 6.276], [5.208, 7.434, 9.287], [10.409, 9.741, 10.582], [4.183, 9.732, 8.193], [6.122, 4.923, 10.283], [0.881, 2.665, 6.061], [4.234, 6.1, 6.138], [9.18, 8.859, 9.986], [4.212, 9.902, 17.159], [3.626, 9.113, 10.608], [2.312, 5.338, 9.969], [3.01, 3.944, 6.668], [10.464, 6.344, 6.817], [6.355, 4.455, 5.453], [4.367, 0.51, 7.231], [0.815, 6.705, 16.703], [0.408, 0.347, 9.498], [6.315, 6.235, 9.318], [2.219, 2.569, 6.98], [7.271, 3.165, 5.868], [0.416, 1.941, 9.192], [6.081, 9.69, 10.225], [9.401, 7.14, 5.811], [5.075, 1.674, 8.133], [7.826, 9.991, 21.672], [9.599, 10.105, 25.007], [4.352, 2.016, 21.742], [6.405, 7.153, 19.646], [6.098, 8.642, 23.614], [9.605, 5.864, 21.341], [2.599, 0.864, 23.427], [2.599, 3.39, 23.615], [7.849, 0.899, 25.383], [7.868, 8.585, 20.212], [2.535, 5.102, 13.948], [1.525, 9.24, 18.346], [7.848, 7.523, 23.903], [4.347, 6.149, 25.375], [6.026, 4.475, 19.576], [4.337, 3.274, 20.029], [2.599, 10.107, 25.008], [4.35, 8.957, 25.435], [9.597, 0.859, 23.424], [6.094, 0.604, 21.191], [9.092, 8.294, 16.868], [2.423, 7.232, 19.776], [9.946, 4.573, 15.505], [7.89, 7.27, 21.785], [7.864, 3.284, 20.037], [4.349, 0.899, 25.378], [2.599, 8.64, 23.616], [7.218, 2.877, 15.143], [6.099, 6.116, 23.422], [2.633, 5.912, 21.282], [4.348, 2.274, 23.908], [9.598, 3.385, 23.619], [6.099, 4.858, 25.004], [7.846, 3.709, 25.433], [4.347, 7.525, 23.905], [0.793, 3.306, 20.062], [7.848, 8.957, 25.43], [0.466, 8.943, 16.681], [4.347, 4.72, 21.469], [0.85, 3.706, 25.433], [7.813, 4.747, 21.464], [6.1, 10.108, 25.007], [9.6, 8.636, 23.615], [0.846, 6.147, 25.383], [9.586, 0.636, 21.295], [4.402, 7.222, 21.67], [9.602, 6.109, 23.422], [2.623, 0.716, 21.415], [2.593, 6.113, 23.425], [4.349, 3.708, 25.433], [7.84, 1.99, 21.711], [0.732, 8.445, 20.044], [0.848, 7.52, 23.909], [4.172, 10.081, 20.92], [6.066, 5.903, 21.233], [0.768, 7.282, 21.776], [0.849, 8.956, 25.435], [7.848, 6.15, 25.375], [0.813, 3.226, 18.002], [2.598, 4.857, 25.006], [7.848, 2.272, 23.909], [0.868, 4.763, 21.533], [2.584, 4.501, 19.66], [0.849, 2.271, 23.907], [6.098, 3.391, 23.613], [9.534, 9.701, 19.804], [9.626, 4.576, 19.729], [0.823, 2.013, 21.774], [6.101, 0.865, 23.426], [9.599, 4.856, 25.007], [0.846, 0.897, 25.379], [9.582, 7.182, 19.699], [4.451, 8.445, 19.288], [6.052, 1.567, 13.67], [6.387, 9.796, 19.617], [9.696, 2.377, 16.422], [4.588, 5.686, 16.691], [8.168, 4.738, 13.951], [6.076, 3.667, 17.101], [4.058, 3.022, 17.93], [0.428, 0.436, 16.626], [9.585, 2.006, 19.837], [9.254, 5.89, 17.574], [4.439, 4.958, 12.5], [2.39, 4.712, 17.084], [10.098, 1.657, 13.985], [0.753, 6.456, 14.268], [5.442, 8.025, 15.678], [2.119, 2.717, 15.752], [4.068, 10.01, 14.456], [2.51, 1.872, 19.787], [6.346, 10.446, 15.522], [1.976, 8.634, 15.287], [2.686, 8.272, 12.892], [7.914, 8.517, 14.869], [1.841, 2.894, 13.578], [6.11, 2.016, 19.751], [1.04, 9.992, 21.282], [2.478, 1.169, 17.498], [10.005, -0.086, 11.978], [8.125, 3.479, 17.939], [9.012, 6.84, 13.863]]}, "run_times": ["melt and quench of 2 cells with the learned potential PET-MAD, 64 runs (174 atoms): 2,395 to 6,739 s each on 4 vCPUs (AMD EPYC, Intel Xeon).", "r²SCAN relaxation, 128 runs (174 atoms): 139 to 1,175 s each on 16 vCPUs (AMD EPYC, Intel Xeon).", "HSE06 single point, 4 runs (174 atoms): 492 to 1,382 s each on 16 vCPUs (AMD EPYC, Intel Xeon)."]}